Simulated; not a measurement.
{"formula": "RhAuSn2", "space_group": "P-3m1", "property": "relaxed structure and formation energy", "method": {"name": "r²SCAN", "program": "dft", "known_error": "On alloys and other crystals with few anions or none in our tests, it missed measured formation enthalpies by 0.05 eV per atom and volumes by 1.5% on average. Its competing phases and elements may have used any of our builds. Put on one zero, their energies agreed within 0.13 meV per atom in nine of ten, but about one magnetic run in fifty ended in another state."}, "notes": ["A learned potential took the relaxation's first steps, and DFT finished it. No distortion of lower symmetry was looked for, except any that an order of spins or orbitals brings, so the crystal may be unstable against one.", "The values with spin–orbit coupling rest on a further run, with no atom moved. All the others leave it out.", "The hull is built from a list of measured and predicted phases of these elements, in the same method. Most of those were relaxed by a learned potential and then loosely by DFT, which in a few left the potential's cell as it was.", "In our tests the cohesive energies of 22 transition metals missed by 0.4 eV per atom on average, and a compound carries its elements' errors in proportion.", "The states at the Fermi level are averaged over about 0.1 eV.", "The formation energy is relative to fcc Rh, fcc Au and grey Sn.", "Our list of phases has no other structure of this formula, so none was compared.", "r²SCAN puts grey tin, the reference for Sn, about 0.1 eV per atom too far below white tin, the metal (against the real difference in Mehl et al., arXiv:2010.07168). So a metal's formation energy can be about 0.1 eV too high for each Sn atom, as our fit to measured intermetallics also finds, with a wide scatter. That changes its energy above the hull only where elemental Sn is a competing phase."], "values": {"formation_energy_eV_per_atom": -0.335, "energy_above_hull_meV_per_atom": 0, "cohesive_energy_eV_per_atom": 4.18, "band_gap_eV": 0.0, "states_at_fermi_level_per_eV_per_atom": 0.4, "unenhanced_sommerfeld_coefficient_mJ_per_K2_per_mol_of_atoms": 0.94, "density_g_per_cm3": 10.8, "volume_Å3_per_atom": 20.65, "magnetic_order": "none", "formation_energy_with_spin_orbit_eV_per_atom": -0.34, "band_gap_with_spin_orbit_eV": 0.0, "states_at_fermi_level_with_spin_orbit_per_eV_per_atom": 0.4, "dimensions_of_bonding": 3, "is_polar": false, "nearest_neighbours_Å": {"Rh–Sn": 2.69, "Rh–Au": 2.76}, "neighbours": {"Rh": "6 Sn at 2.69 Å and 2 Au at 2.76 Å", "Au": "2 Rh at 2.76 Å and 6 Sn at 2.85 Å", "Sn": "3 Rh at 2.69 Å, 3 Au at 2.85 Å and 3 Sn at 3.43 Å"}, "lowest_mixture_of_other_formulas": [{"formula": "Rh2AuSn4", "space_group": "R-3m", "share_of_atoms": 0.875, "formation_energy_eV_per_atom": -0.358, "structure_is_from": "Alexandria"}, {"formula": "Au", "share_of_atoms": 0.125}], "energy_above_that_mixture_meV_per_atom": -21}, "structure": {"cell": {"a": 4.158, "c": 5.516}, "sites": [["Rh", "1a", 0, 0, 0], ["Au", "1b", 0, 0, 0.5], ["Sn", "2d", "1/3", "2/3", 0.2219]], "relaxed_in": "r²SCAN", "before_relaxation": {"source": "a calculated one, made by putting other elements into a structure from the Materials Project or the Crystallography Open Database and relaxing it with the learned potential PET-OMat", "space_group": "P-3m1", "cell": {"a": 4.215, "c": 5.555}, "sites": [["Rh", "1a", 0, 0, 0], ["Au", "1b", 0, 0, 0.5], ["Sn", "2d", "1/3", "2/3", 0.2196]]}}, "notes_on_the_results": {"notes": ["The relaxed crystal is itself among the listed phases, one built by analogy with a form of IrAuSn₂.", "No lower state came from starting with parallel or opposed spins."]}, "run_times": {"relaxation_and_ground_state": ["The learned potential PET-MAD, first guess at the structure, which DFT may not use (4 atoms): 11 s on 4 vCPUs (AMD EPYC).", "r²SCAN single point, 8 runs: from 7 s (4 atoms, 144 k-points, spin-polarised) to 14 s (8 atoms, 243 k-points, spin-polarised, light settings) on 4 vCPUs (AMD EPYC), summing to 75 s.", "r²SCAN single point, 2 runs (8 atoms, 288 k-points, spin-polarised, light settings): 10 to 11 s each on 16 vCPUs (AMD EPYC).", "r²SCAN relaxation (4 atoms, 525 k-points, 6 steps): 15 s on 4 vCPUs (AMD EPYC).", "r²SCAN relaxation (4 atoms, 2,916 k-points, 5 steps): 20 s on 16 vCPUs (AMD EPYC).", "r²SCAN single point with band energies (4 atoms, 700 k-points, bands at 304 k-points): 13 s on 4 vCPUs (AMD EPYC).", "r²SCAN single point with density of states (4 atoms, 2,112 k-points): 21 s on 4 vCPUs (AMD EPYC).", "r²SCAN+SOC single point with density of states (4 atoms, 2,112 k-points): 24 s on 16 vCPUs (AMD EPYC).", "Together these used 26 vCPU-minutes."]}}